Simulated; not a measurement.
{"formula": "SrP2O6", "space_group": "P2_1/c", "property": "Seebeck coefficient against doping and temperature", "of": {"carriers": "holes"}, "method": {"name": "Boltzmann equation at a constant relaxation time, on r²SCAN's bands with spin–orbit coupling", "program": "The DFT code and BoltzTraP2 26.3.1", "known_error": "In our only tests with gaps over 1 eV in r²SCAN, on three oxides and TiCoSb, whose gaps reach 2.2 eV, it fell short of all 14 measured coefficients, typically by a third. Our checks add no k-points between the lines that a note describes, so a value can occasionally be off by several times what they show, above all where many bands cross near an edge, as in a supercell."}, "notes": ["Each mass is that of one parabolic band with as many holes and the same conductivity or Seebeck coefficient.", "The values without an axis are for grains of all orientations side by side. In so low a symmetry the axes are the conductivity's principal ones, which are found anew at each doping and temperature.", "While one sign of carrier conducts, the coefficient depends on how the relaxation time changes with energy, and not on its length. The second set of values has scattering in proportion to the density of states, which in doped crystals missed measurements by more, nearly always falling short, and sometimes had the wrong sign.", "Doping only moves the Fermi level in the static crystal's bands, which is crude at 10²¹ per cm³. Phonon drag and polarons are left out, and whether the crystal can be so doped or so heated isn't calculated.", "The remaining notes are on the crystal's structure and ground state.", "The gap in r²SCAN is typically 20 to 30% too narrow, by our tests."], "caution": "Some of these results are doubtful; see the notes after them.", "values": {"net_doping_per_cm3": [1e+18, 1e+19, 1e+20, 1e+21], "seebeck_coefficient_microvolt_per_K": {"300 K": [746, 548, 350, 159], "600 K": [806, 608, 409, 211], "900 K": [834, 636, 437, 238]}, "seebeck_coefficient_with_scattering_by_density_of_states_microvolt_per_K": {"300 K": [694, 495, 298, 106], "600 K": [774, 575, 377, 180], "900 K": [814, 616, 417, 219]}, "seebeck_coefficient_by_axis_microvolt_per_K": {"best conducting": {"300 K": [756, 558, 360, 168], "600 K": [812, 613, 415, 216], "900 K": [837, 639, 440, 240]}, "second": {"300 K": [737, 539, 341, 149], "600 K": [801, 602, 404, null], "900 K": [null, null, null, null]}, "third": {"300 K": [742, 544, 346, 153], "600 K": [802, 604, 405, 206], "900 K": [832, 634, 435, 236]}}, "conductivity_over_relaxation_time_1e18_per_ohm_m_s": {"300 K": [0.0021, 0.021, 0.21, 1.8], "600 K": [0.0011, 0.011, 0.11, 0.98], "900 K": [0.00072, 0.0072, 0.071, 0.66]}, "conductivity_over_relaxation_time_by_axis_1e18_per_ohm_m_s": {"best conducting": {"300 K": [0.0028, 0.028, 0.28, 2.4], "600 K": [0.0015, 0.015, 0.15, 1.4], "900 K": [0.001, 0.01, 0.1, 0.96]}, "second": {"300 K": [0.0025, 0.025, 0.25, 2.0], "600 K": [0.0012, 0.012, 0.12, null], "900 K": [null, null, null, null]}, "third": {"300 K": [0.001, 0.01, 0.1, 0.84], "600 K": [0.00051, 0.0051, 0.05, 0.45], "900 K": [0.00033, 0.0033, 0.033, 0.3]}}, "fermi_level_below_the_valence_band_top_eV": {"300 K": [-0.17, -0.11, -0.05, 0.02], "600 K": [-0.41, -0.29, -0.17, -0.04], "900 K": [-0.65, -0.47, -0.3, -0.11]}, "conductivity_mass_in_electron_masses": {"300 K": [13, 13, 13, 16], "600 K": [26, 26, 26, 29], "900 K": [39, 39, 40, 43]}, "seebeck_mass_in_electron_masses": {"300 K": [7.1, 7.1, 7.0, 6.6], "600 K": [5.6, 5.6, 5.6, 5.3], "900 K": [4.7, 4.7, 4.6, 4.4]}, "highest_power_factor_over_relaxation_time_1e10_W_per_m_K2_s": {"300 K": 4.6, "600 K": 4.3, "900 K": 3.7}, "doping_at_that_power_factor_per_cm3": {"300 K": 7e+20, "600 K": 1e+21, "900 K": 1e+21}, "seebeck_coefficient_at_that_power_factor_microvolt_per_K": {"300 K": 186, "600 K": 211, "900 K": 238}, "gap_of_these_bands_eV": 6.32}, "structure": {"cell": {"a": 4.505, "b": 10.923, "c": 10.41, "beta": 91.67}, "sites": [["Sr", "4e", 0.0294, 0.1926, 0.0138], ["P", "4e", 0.0698, 0.5125, 0.7834], ["P", "4e", 0.4358, 0.6519, 0.2071], ["O", "4e", 0.0175, 0.121, 0.6431], ["O", "4e", 0.0411, 0.5141, 0.6398], ["O", "4e", 0.1012, 0.6109, 0.1693], ["O", "4e", 0.395, 0.0279, 0.3306], ["O", "4e", 0.4695, 0.6732, 0.348], ["O", "4e", 0.4985, 0.2485, 0.8858]], "relaxed_in": "r²SCAN", "starting_structure": "a calculated one from the Materials Project"}, "ground_state": {"method": "r²SCAN", "program": "dft", "energy_above_hull_meV_per_atom": 7, "magnetic_order": "none"}, "notes_on_the_results": {"notes": ["The holes are so heavy that they may hop rather than move in bands, which the calculation assumes.", "The bands have a gap of 6.32 eV, against a gap of 6.32 eV without spin–orbit coupling.", "Within 0.3 eV of their top, the valence bands have maxima at Γ (one valley), at the zone-boundary point k = (0, 0.5, 0) (one valley, 0.05 eV lower), at the zone-boundary point k = (0, 0, 0.5) (one valley, 0.05 eV lower), at a point near k = (0.01, 0, −0.28) (one valley, 0.09 eV lower) and further off at other points. Here k is in the reciprocal axes of the conventional cell. Valleys with a barrier of under 15 meV between them count as one. Where two bands cross, the interpolation can make the crossing look like a valley.", "The sums count the calculated bands' states within 1.2 eV of the band edges, with BoltzTraP2's limit on the Fermi function's argument (fd._FD_XMAX) set to 60. For the second set, our script finds the mean squared velocity at each energy in bins of 0.005 meV, on up to eight randomly shifted k-meshes.", "BoltzTraP2 interpolated the bands from 312 k-points that symmetry leaves distinct, and misses further points near the edges by about 1 meV. The crystal's lattice planes lie up to 10.9 Å apart, so each k-point near a band edge was put on a line of 12 across the zone, at right angles to those planes. As a check, the sums were repeated with lines of half as many, and with a Fourier series that is smoother from one line to the next, each time with other random shifts. That changes the given tables of Seebeck coefficients and conductivities by 5% or less, with a coefficient's size taken as at least 86 μV/K and at most 500. Any that it changes by over 5%, or doesn't give, is null, as is an axis's coefficient wherever its conductivity is. So is any mass or power factor that rests on one, or itself changes by over 10%, or whose best doping isn't settled.", "The highest power factor is sought among the dopings of 10¹⁷ to 10²¹ per cm³ that give the coefficient the carriers' own sign, and leave the Fermi level within 0.5 eV of the gap. At 600 and 900 K it is still rising at one of those limits.", "The remaining notes are on the crystal's structure and ground state.", "The crystal lies 7 meV per atom above another structure of this formula, a measured one (COD 8104077) in space group P2_1/c too but with its atoms arranged differently."]}, "run_times": {"this_property": ["r²SCAN+SOC single point with band energies, 3 runs (36 atoms, 20 k-points): from 42 s (bands at 30 k-points) to 1.8 min (bands at 47 k-points) on 16 vCPUs, summing to 3.8 min.", "r²SCAN+SOC single point with band energies, 2 runs (36 atoms, 20 k-points, bands at 98 k-points): 1.8 to 3.6 min each on 16 vCPUs (Intel Xeon).", "BoltzTraP2, band interpolation and Boltzmann transport, 3 runs (36 atoms, 23 bands): from 22 s (223 irreducible k-points) to 32 s (312 irreducible k-points) on 4 vCPUs (AMD EPYC), summing to 77 s.", "BoltzTraP2, band interpolation and search for valleys (36 atoms, 23 bands, 122 irreducible k-points): 2 s on 4 vCPUs (Intel Xeon).", "Together these used 2.5 vCPU-hours."]}}